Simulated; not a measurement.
{"formula": "Rb2GaB5O10·4H2O", "space_group": "C222_1", "property": "effective masses", "method": {"name": "r²SCAN without spin–orbit coupling or phonons, as the bare bands' conductivity masses, averaged over each edge's carriers at 300 K", "program": "The DFT code and BoltzTraP2 26.3.1", "known_error": "We have no test on bands as narrow as its holes', whose masses depend strongly on the functional, and whose real carriers often hop as small polarons, while in our tests the electrons' masses of 12 semiconductors were 8% off HSE06's."}, "notes": ["A carrier's mass is the harmonic mean over directions.", "The distance to the next band is the least at one k-point, among the states within 0.1 eV of the edge.", "A density-of-states mass gives the effective density of states at 300 K, and can lie under the conductivity mass where a band isn't parabolic.", "The remaining notes are on the crystal's structure and ground state.", "The gap in r²SCAN is typically 20 to 30% too narrow, by our tests."], "values": {"electron_mass_mₑ": 0.58, "electron_masses_by_direction_mₑ": {"along a": 0.56, "along b": 0.58, "along c": 0.62}, "electron_density_of_states_mass_mₑ": 0.58, "effective_density_of_conduction_states_at_300_K_per_cm3": 1.1e+19, "conduction_bottom_at": "Γ", "distance_to_the_next_conduction_band_eV": 0.47, "hole_mass_mₑ": 11, "hole_masses_by_direction_mₑ": {"along c": 6.5, "along a": 12, "along b": 29}, "hole_density_of_states_mass_mₑ": 7.9, "effective_density_of_valence_states_at_300_K_per_cm3": 5.6e+20, "valence_top_at": "Γ", "distance_to_the_next_valence_band_eV": 0.0}, "structure": {"cell": {"a": 9.388, "b": 10.6, "c": 13.898}, "sites": [["Rb", "8c", 0.1487, 0.2364, 0.3444], ["Ga", "4a", 0.6292, 0, 0], ["H", "8c", 0.0653, 0.5009, 0.2162], ["H", "8c", 0.1185, 0.0177, 0.2062], ["H", "8c", 0.1607, 0.066, 0.1067], ["H", "8c", 0.1743, 0.4309, 0.4956], ["B", "4b", 0, 0.7973, 0.25], ["B", "8c", 0.0234, 0.2819, 0.5818], ["B", "8c", 0.1743, 0.1097, 0.6318], ["O", "4a", 0.2571, 0, 0], ["O", "4b", 0, 0.4458, 0.25], ["O", "8c", 0.0077, 0.3641, 0.9901], ["O", "8c", 0.0425, 0.2821, 0.8313], ["O", "8c", 0.1214, 0.121, 0.7232], ["O", "8c", 0.1149, 0.0934, 0.1658], ["O", "8c", 0.1302, 0.1942, 0.5611], ["O", "8c", 0.2311, 0.4827, 0.1112]], "relaxed_in": "r²SCAN", "starting_structure": "a calculated one from the Materials Project"}, "ground_state": {"method": "r²SCAN", "program": "dft", "energy_above_hull_meV_per_atom": 13, "magnetic_order": "none"}, "run_times": {"this_property": ["r²SCAN single point with band energies, 6 runs (60 atoms, 16 k-points): from 25 s (bands at 24 k-points) to 3.9 min (bands at 320 k-points) on 16 vCPUs (AMD EPYC), summing to 11 min.", "BoltzTraP2, band interpolation and Boltzmann transport (60 atoms, 13 bands, 275 irreducible k-points): 10 s on 4 vCPUs (Intel Xeon).", "Together these used 2.9 vCPU-hours."]}}